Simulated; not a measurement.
{"formula": "La2In2Sn", "space_group": "C2/m", "property": "optical response and colour of a metal", "method": {"name": "r²SCAN", "program": "dft", "known_error": "In our tests on 21 metals, its reflectance near 633 nm missed the measured one by 4 percentage points in the median, but by 19 to 28 in copper, TiN and AuAl₂, and in an earlier test by 38 in VN."}, "notes": ["The spectrum is that of independent particles, without local fields or spin–orbit coupling. The free electrons' damping isn't calculated, but taken as 0.1 eV. The transitions between bands are smeared by 0.1 eV, and their lifetimes, which would smooth peaks and dips, are left out.", "A reflectance is a flat surface's at normal incidence, and the colour is that of its mirror reflection in daylight. They and ε are means over polarisations. The film is free-standing and has that mean ε, and the sunlight is AM1.5G. The sphere is far smaller than the wavelength, and a value for a range is a mean over photon energy.", "r²SCAN misplaces the f levels of La, so the transitions from or to them are unreliable."], "caution": "Some of these results are doubtful; see the notes after them.", "structure": {"cell": {"a": 12.212, "b": 4.824, "c": 12.18, "beta": 120.63}, "sites": [["La", "4i", 0.0591, 0, 0.3454], ["La", "4i", 0.1846, 0, 0.0828], ["In", "4i", 0.3664, 0, 0.4443], ["In", "4i", 0.4887, 0, 0.1181], ["Sn", "4i", 0.2358, 0, 0.7062]], "relaxed_in": "r²SCAN", "starting_structure": "a calculated one from the Alexandria database"}, "values": {"unscreened_plasma_energy_of_free_electrons_eV": null, "polarisation_of_plasmon_and_onset": "none, as they are those of the mean ε", "lowest_plasmon_eV": null, "interband_onset_eV": null, "reflectance_percent": {"450 nm": 49, "550 nm": 51, "633 nm": 50, "650 nm": 51}, "permittivity_at_633_nm": {"ε1": 3.2, "ε2": 18}, "interband_ε2": {"0.5 eV": 45, "0.75 eV": 40, "1 eV": 33, "1.25 eV": 31, "1.5 eV": 23, "2 eV": 18, "3 eV": 14, "5 eV": 8.1}, "colour_CIELAB": {"L*": 76, "a*": -1, "b*": 1, "C*": 2}, "sunlight_absorbed_by_an_opaque_piece_percent": 46, "daylight_through_a_10_nm_film_percent": 24, "width_of_hyperbolic_range_eV": 0.0, "absorption_of_a_small_sphere_in_water_um2_per_um3": {"400 to 700 nm": 15, "700 to 1350 nm": 5.0}, "mean_interband_ε2_from_800_to_2500_nm": 34}, "ground_state": {"method": "r²SCAN", "program": "dft", "energy_above_hull_meV_per_atom": 77, "magnetic_order": "none"}, "notes_on_the_results": {"notes": ["In this method it is a semimetal, whose few free carriers depend on how the Fermi level is smeared. Their plasma energy comes out about 1.4 eV (1.5 at 59° from a, 1.4 along b and 1.1 at 29° from c), which is too rough to count as a value, and the plasmon gets none either.", "The mean ε₂ of the transitions between bands is already over 1 at 0.3 eV, the lowest energy that is looked at, so no onset is given.", "At 633 nm, depending on the polarisation, the reflectance runs from 49 to 51%, a contrast of 2 points.", "The absorption of a small sphere of it in water has no strong, clear peak between 0.5 and 5 eV, but rises to 64 μm² per μm³ by 5 eV. The sphere's plasmon needs ε₁ near −3.5 and a small ε₂.", "From 2.26 eV to 3.17 eV, ε₁ is negative for one polarisation and positive for another, and that is the widest of several such stretches. But to count as hyperbolic it has to be larger in size than ε₂ in both, and no such range is 0.05 eV wide. Within that stretch it comes nearest at 2.44 eV, where ε is −0.75 + 14i along c and 2.6 + 19i along b."]}, "run_times": {"this_property": ["r²SCAN single point with independent-particle optics (10 atoms, 225 k-points, 194 bands, k·p interpolation between the k-points): 2.0 min on 16 vCPUs (Intel Xeon)."]}}